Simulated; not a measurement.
{"formula": "Cu7Ag", "space_group": "Fm-3m", "property": "surface energy and work function", "of": {"face": "(1 1 0)", "terminations": ["4 Cu, with Cu3Ag at 1.29 Å beneath it as cut", "Cu3Ag, with 4 Cu at 1.29 Å beneath it as cut"]}, "method": {"name": "r²SCAN on a slab", "program": "dft", "known_error": "In our r²SCAN tests, work functions were 0.2 eV too low on average and up to 0.7 (37 faces of 16 crystals), and five elements' mean surface energies within 21% of measurement; compounds' are untested."}, "notes": ["The surface stress is rough: in our test on one face of a metal, it went from 0.8 to 1.9 N/m with the mesh and the thickness.", "The cut breaks 47.6 Cu–Cu (2.59 Å) and 15.9 Cu–Ag (2.59 Å) bonds per nm², for the two new faces together.", "The slab's two sides differ, so its energy and stress are their means, and any pair of numbers is in the order of the terminations.", "The slab is bare and stoichiometric. A learned potential (PET-OMat) chose its cut and starting positions, from which r²SCAN relaxed it, with its middle held. A reconstruction may have been missed, and no other thickness was tried."], "values": {"mean_surface_energy_J_per_m2": 1.61, "work_function_eV": [4.42, 4.37], "mean_tensile_surface_stress_averaged_over_directions_N_per_m": 1.7, "outer_atoms_move_out_from_slab_middle_A": [{"Cu": -0.12}, {"Cu": {"least": -0.17, "greatest": -0.07}, "Ag": 0.17}]}, "structure": {"cell": {"a": 7.315}, "sites": [["Cu", "4a", 0, 0, 0], ["Cu", "24d", 0, 0.25, 0.25], ["Ag", "4b", 0.5, 0.5, 0.5]], "relaxed_in": "r²SCAN", "starting_structure": "an ordered model of a disordered alloy, made by putting other elements into a structure from the Materials Project or the Crystallography Open Database and relaxing it with the learned potential PET-OMat", "slab": {"atoms": 32, "thickness_A": 10.3, "surface_cell": {"a": 5.17, "b": 7.31, "gamma": 90.0}}}, "ground_state": {"method": "r²SCAN", "program": "dft", "energy_above_hull_meV_per_atom": 71, "magnetic_order": "none"}, "notes_on_the_results": {"notes": ["Another cut of this face gives 1.58 J/m².", "The remaining notes are on the crystal's structure and ground state.", "Another structure of this formula, one from OQMD in space group Pmmm, lies 20 meV per atom below the crystal."]}, "run_times": {"this_property": ["The learned potential PET-OMat, first guess at the structure, which DFT may not use (8 atoms): 7 s on 4 vCPUs (Intel Xeon).", "The learned potential PET-OMat, screening and relaxations of candidate slabs, 3 runs (at most 112 atoms): from 27 s (1 face) to 89 s (7 faces) on 16 vCPUs, summing to 2.4 min.", "r²SCAN relaxation in a fixed cell, 2 runs (24 atoms, 49 k-points, cell with vacuum): 45 s (4 steps) and 46 s (6 steps) on 4 vCPUs (AMD EPYC).", "r²SCAN relaxation in a fixed cell, 2 runs (32 atoms, 35 k-points, cell with vacuum, 4 steps): 27 to 48 s each on 16 vCPUs (AMD EPYC).", "r²SCAN single point, 5 runs: from 43 s (8 atoms, 1,936 k-points) to 4.5 min (8 atoms, 2,288 k-points) on 4 vCPUs, summing to 8.5 min.", "r²SCAN single point, 2 runs (32 atoms, 88 k-points, cell with vacuum): 61 to 78 s each on 16 vCPUs (AMD EPYC).", "Together these used 2.3 vCPU-hours.", "These runs were for 4 cuts of its faces together."]}}